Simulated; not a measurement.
{"formula": "DyCuOSe", "space_group": "P4/nmm", "property": "lattice thermal conductivity", "of": {"temperature_K": 600}, "method": {"name": "the phonons' Boltzmann equation with three-phonon, four-phonon and isotope scattering, and wave-like tunnelling between branches, on forces from r²SCAN", "program": "Our DFT code, phono3py 4.13 and FourPhonon 1.3, with our own scripts for the force constants", "known_error": "In our tests near 300 K, some in PBEsol, crystals that were too anharmonic for this method or had imaginary modes came out at 0.3 to 4 times the measured value."}, "notes": ["The crystal is taken as perfectly ordered, and any mixing of its elements on one kind of site, as in a solid solution, would usually lower the conductivity, and greatly if their masses differ widely.", "Wavevectors q are in the reciprocal axes of the conventional cell.", "Our tests of these vibrations against measurement had no crystal with a partly filled 4f shell in the core.", "The remaining notes are on the crystal's structure and ground state.", "Dy is calculated as trivalent, with its 4f electrons held in the core, so their moment and levels are left out. Its PAW file is pslibrary's, regenerated with an added f projector that was set by agreement with VASP.", "r²SCAN puts Cu's and Ag's filled d levels too high, so such a compound's gap is typically 0.6 to 1.1 eV too narrow, and can close."], "caution": "Some of these results are doubtful; see the notes after them.", "values": {"conductivity_W_per_m_K": null}, "structure": {"origin_choice": 2, "cell": {"a": 3.861, "c": 8.726}, "sites": [["Dy", "2c", 0.25, 0.25, 0.3716], ["Cu", "2a", 0.75, 0.25, 0], ["O", "2b", 0.75, 0.25, 0.5], ["Se", "2c", 0.25, 0.25, 0.8177]], "relaxed_in": "r²SCAN", "starting_structure": "a calculated one from the Materials Project"}, "ground_state": {"method": "r²SCAN", "program": "our DFT code", "energy_above_hull_meV_per_atom": 10, "magnetic_order_without_4f_moments": "none"}, "notes_on_the_results": {"notes": ["The conductivity isn't settled, since at 600 K the calculated widths of its phonons are on average 29.5% of their frequencies, counting none as over 100%, and we trust this perturbation theory only up to 8%. Without four-phonon scattering, whose calculated rates are unsure once they are so high, the mean width would be 15.6%. The fitted force constants give no imaginary phonon.", "The solution itself came to 1.24 W/(m K), as a mean over directions. That and the figures below may be far off, and count as no values. In our tests, crystals that were too anharmonic mostly came out at 0.4 to 0.9 times their measured conductivities, but CuI at 4 times. The force constants were fitted to the forces in 90 randomly displaced supercells, with Born charges found by perturbation theory in our DFT code with r²SCAN.", "By direction, the solution came to 1.64 W/(m K) in the plane of a and b, and 0.44 along c.", "The heat capacity is 2.47 MJ/(m³ K). In displacements as large as classical thermal motion's, the cubic forces are 26% of the harmonic ones. The strongest bonds set that figure, which says little of a loosely held atom. Over all the modes, most of which carry little heat, the phonons' widths are on average 29.5% of their frequencies, and would be 15.6% without four-phonon scattering. Four-phonon collisions make 21% of the scattering of those that carry the heat.", "Half of the heat is carried by phonons below 392 cm⁻¹, and nine tenths below 508, in a spectrum that reaches 606 and whose widest gap runs from 196 to 347. Half is carried by free paths of over 1.7 nm, in modes that hold 6.5% of the heat capacity. Half is carried by phonons that are faster than 3.1 km/s, and half by those that live longer than 0.50 ps. These medians follow whichever modes still carry the heat, so more scattering can raise them. Those figures are of the mean over directions. In the worst one, half of the heat is carried by modes that hold 0.07% of the heat capacity, and the carriers' velocities have a median component that way of 1.9 km/s, and their lifetimes a median of 4.4 ps. In the best, those are 4.7%, 2.4 km/s and 0.48 ps.", "By frequency, in steps of 100 cm⁻¹ from zero, the shares of the heat are 27, 11, 0, 16, 35 and 11%. By branch, counted from the lowest at each wavevector, the first 6 carry 6, 7, 10, 1, 1 and 0%, and the other 18 together 76%.", "These are the 8 modes with the largest shares of the heat on this mesh of 1,183 wavevectors, each with its number of equivalent wavevectors, its frequency, speed and lifetime, and their joint share: branch 3 at q = (1/13, 0, 0), ×4, 31 cm⁻¹, 4.5 km/s, 8.3 ps, 3.6%; branch 3 at q = (0, 0, 1/7), ×2, 20 cm⁻¹, 3.6 km/s, 22 ps, 2.3%; branch 3 at q = (1/13, 0, 1/7), ×8, 36 cm⁻¹, 4.0 km/s, 3.3 ps, 1.8%; branch 1 at q = (1/13, 0, 1/7), ×8, 18 cm⁻¹, 2.1 km/s, 8.3 ps, 1.2%; branch 2 at q = (1/13, 1/13, 0), ×4, 26 cm⁻¹, 2.6 km/s, 10 ps, 1.2%; branch 21 at q = (1/13, 0, 1/7), ×8, 420 cm⁻¹, 9.0 km/s, 0.47 ps, 0.8%; branch 2 at q = (1/13, 1/13, 1/7), ×8, 28 cm⁻¹, 2.4 km/s, 4.6 ps, 0.8%; branch 22 at q = (5/13, 4/13, 2/7), ×16, 407 cm⁻¹, 4.9 km/s, 0.61 ps, 0.7%. The modes nearest Γ also stand for the longer waves that the mesh misses, so their shares, and those of the lowest frequencies, depend on the mesh. The four-phonon rates are sampled at random, so the lifetime and share of a mode that is scattered mostly that way can be far off.", "It would be 34% higher without four-phonon scattering, the same with one isotope of each element, and 4% lower by relaxation times, which treat every collision as resisting the flow. Tunnelling between modes gives 18% of it, or 0.22 W/(m K), which is left out of the shares of the heat above. Our own correction for the longest sound waves, which phono3py's mesh samples poorly, gives 4% of the conductivity. In grains of 100 nm, whose walls scatter every phonon, it is 1.19 W/(m K), or 96% as much. That includes 0.22 W/(m K) of tunnelling, which was calculated again with the walls' scattering added to the modes' widths. Of the heat in those grains, tunnelling aside, half is carried below 393 cm⁻¹ and nine tenths below 510, and the lowest three branches carry 19%. With tunnelling, the conductivity within such a grain is 1.58 W/(m K) along a, 1.58 along b and 0.39 along c. Tunnelling isn't calculated again for the mean values without four-phonon scattering and with one isotope of each element, but is held at 0.22 W/(m K).", "By the fitted force constants, the lowest optical mode at Γ is 53 cm⁻¹, moving the atoms mostly perpendicular to c, with 51% of its kinetic energy on Cu and 37% on Dy; and the lowest mode of the waves that double the cell, at Z, is 29 cm⁻¹, moving the atoms mostly perpendicular to c, with 82% of its kinetic energy on Dy. Under 40 cm⁻¹ the fit can be off by tens of cm⁻¹, and can hide a weak instability. A mode can be low because its atoms are heavy, so these shares needn't show which atom is held most loosely.", "At 600 K its phonons are strongly damped. Heat then also shifts their frequencies, which is left out, and can change the value by a third or more. The 4f levels of Dy, which scatter phonons and hold heat in a real crystal, are left out.", "A separate calculation of its harmonic spectrum, by frozen waves, found no imaginary mode at its own wavevectors."]}, "run_times": {"this_property": ["Drawing of randomly displaced supercells: 1 s on 4 vCPUs (AMD EPYC).", "Our DFT code, r²SCAN single point, 80 runs: from 23 s (24 atoms, 20 k-points) to 64 s (40 atoms, 10 k-points) on 4 vCPUs (AMD EPYC), summing to 56 min.", "Our DFT code, r²SCAN single point, 14 runs: from 15 s (40 atoms, 12 k-points) to 49 s (40 atoms, 20 k-points) on 16 vCPUs (AMD EPYC), summing to 5.9 min.", "Our DFT code, r²SCAN DFPT permittivity and Born charges with their ground state (8 atoms, 100 k-points, 400-point k-mesh for the field's response in a reduced basis, 1,176-point k-mesh for the sum of the electric susceptibility): 2.8 min on 4 vCPUs (AMD EPYC).", "phono3py and FourPhonon, phonon Boltzmann transport with three-phonon scattering and randomly sampled four-phonon processes, after a fit of force constants to given forces (8 atoms, 1,183 three-phonon q-points): 2.7 min on 16 vCPUs (AMD EPYC).", "Together these used 6.3 vCPU-hours."]}}